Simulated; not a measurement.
{"formula": "Hg2(H4TeO6)(H6TeO6)·2H2O", "space_group": "P-1", "property": "surface energy and band edges", "of": {"face": "(-1 1 1)", "termination": "H, with H at 0.13 Å, O at 0.26 Å and H2O2 at 0.53 Å beneath it as cut"}, "method": {"name": "r²SCAN+rVV10 on a slab, with HSE06 for the band edges that are marked so", "program": "dft", "known_error": "In our tests on ten faces, ionisation energies were on average 0.4 eV off in HSE06 and 0.8 in r²SCAN, and up to 1.1 and 1.7 too low (MgO), and seven faces' affinities 0.3 and 0.4 eV off on average, and up to 0.9 and 1.2; the surface energy is untested."}, "notes": ["Layers, chains or molecules can stay where the learned potential left them, with forces under the limit, so the outer atoms' moves are unsure.", "The slab is bare and stoichiometric. A learned potential (PET-OMat) chose its cut and starting positions, from which r²SCAN+rVV10 relaxed it, with its middle held. A reconstruction may have been missed.", "The values leave out spin–orbit coupling.", "The remaining notes are on the crystal's structure and ground state.", "The gap in r²SCAN+rVV10 is typically 20 to 30% too narrow, by our tests."], "caution": "Some of these results are doubtful; see the notes after them.", "values": {"surface_energy_J_per_m2": null, "ionisation_energy_eV": 6.96, "electron_affinity_eV": 3.49, "ionisation_energy_hse06_eV": 7.37, "electron_affinity_hse06_eV": 3.09, "gap_at_face_eV": 3.47, "tensile_surface_stress_averaged_over_directions_N_per_m": 0.3, "outer_atoms_move_out_from_slab_middle_A": {"H": -0.39}}, "structure": {"cell": {"a": 6.001, "b": 6.562, "c": 8.736, "alpha": 91.34, "beta": 106.55, "gamma": 95.31}, "sites": [["Hg", "2i", 0.321, 0.0544, 0.4014], ["H", "2i", 0.0783, 0.2606, 0.718], ["H", "2i", 0.1271, 0.7266, 0.7438], ["H", "2i", 0.1916, 0.3565, 1.014], ["H", "2i", 0.283, 0.4984, 0.3356], ["H", "2i", 0.3809, 0.6656, 0.1348], ["H", "2i", 0.4356, 1.0357, 0.0885], ["H", "2i", 0.4683, 0.5151, 0.7938], ["Te", "1a", 0, 0, 0], ["Te", "1g", 0, 0.5, 0.5], ["O", "2i", 0.026, 0.24, 0.6004], ["O", "2i", 0.038, 0.1241, 0.2017], ["O", "2i", 0.1103, 0.2556, 0.9248], ["O", "2i", 0.2133, 0.6352, 0.6926], ["O", "2i", 0.2672, 0.442, 0.4368], ["O", "2i", 0.3217, 0.9162, 0.0695], ["O", "2i", 0.3721, 0.5237, 0.1662]], "relaxed_in": "r²SCAN+rVV10", "starting_structure": "a calculated one from the Materials Project", "slab": {"atoms": 160, "thickness_A": 21.8, "surface_cell": {"a": 8.47, "b": 9.08, "gamma": 77.9}}}, "ground_state": {"method": "r²SCAN+rVV10", "program": "dft", "energy_above_hull_meV_per_atom": 19, "magnetic_order": "none"}, "notes_on_the_results": {"notes": ["Relaxed in a learned potential, the crystal would itself distort in this face's cell. That may have lowered the surface energy by up to 0.12 J/m², so it isn't given as a value. The slab's free planes may have distorted too, so its other values are less sure.", "Relaxing moves H atoms by up to 1.7 Å, so the values are of a face that has rearranged, and may no longer end as it was cut.", "Hydrogen atoms well under the face turn as it relaxes, so a thicker slab may have a lower surface energy, and a thinner slab gives 0.28 J/m².", "The cut breaks only long contacts and hydrogen bonds, 2.7 Hg–O (2.62 Å), 2.7 H–O (1.61 Å) and 8.0 H···O (1.72 to 2.28 Å) per nm², for the two new faces together."]}, "run_times": {"this_property": ["The learned potential PET-OMat, first guess at the structure, which DFT may not use (32 atoms): 17 s on 4 vCPUs (AMD EPYC).", "The learned potential PET-OMat, screening and relaxations of candidate slabs, 3 runs (at most 128 atoms): from 11 min (1 face) to 24 min (13 faces) on 16 vCPUs, summing to 45 min.", "r²SCAN+rVV10 relaxation in a fixed cell, 8 runs (cell with vacuum): from 39 s (96 atoms, 6 k-points, 6 steps) to 80 s (160 atoms, 4 k-points, 11 steps) on 16 vCPUs (AMD EPYC), summing to 8.0 min.", "r²SCAN+rVV10 single point, 17 runs: from 7 s (32 atoms, 48 k-points) to 52 s (160 atoms, 9 k-points, cell with vacuum) on 16 vCPUs (AMD EPYC), summing to 7.6 min.", "r²SCAN+rVV10 single point with band energies, 6 runs: from 6 s (32 atoms, 18 k-points, bands at 1 k-point) to 1.9 min (160 atoms, 9 k-points, bands at 17 k-points, cell with vacuum) on 16 vCPUs (AMD EPYC), summing to 5.8 min.", "HSE06 single point with band energies (32 atoms, 18 k-points, bands at 2 k-points): 17 s on 16 vCPUs (AMD EPYC).", "HSE06 single point, 3 runs (4 k-points, cell with vacuum): from 44 s (64 atoms) to 84 s (96 atoms) on 16 vCPUs (AMD EPYC), summing to 2.9 min.", "Together these used 19 vCPU-hours.", "These runs were for 4 cuts of its faces together."]}}